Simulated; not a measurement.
{"formula": "Sc8FeGa3", "space_group": "P6_3mc", "property": "electric field gradients and quadrupole couplings", "method": {"name": "r²SCAN", "program": "dft", "known_error": "In our tests on 74 crystals, none a known magnet or with a U, 83 quadrupole couplings lay typically 10% from the measured ones, but small ones can be far off, and in four salts with nearly degenerate d orbitals Fe's Mössbauer splittings were mostly 1.6 to 3 times too large."}, "notes": ["The gradients are for atoms at rest. Vzz is the tensor's principal value of largest size. A coupling is the size of eQVzz/h, for the isotope's tabulated quadrupole moment Q (Stone, IAEA, INDC(NDS)-0833, 2021). A site's number counts its element's sites in the structure's order.", "The gradients are those of the magnetic state, whose order, uneven filling of the orbitals or slight distortion can give a site a gradient or an asymmetry that the structure's symmetry forbids. Where it makes a site's atoms differ, the largest is given. An NQR line leaves out the hyperfine field of that order, which would split it.", "The remaining notes are on the crystal's structure and ground state.", "r²SCAN puts the magnetic metals Cr, Fe and Co too low in energy beside many of their compounds, so one that has been made can seem unstable, most of all where that element is among its competing phases.", "r²SCAN can give a metal moments that are too large, or that the real one lacks, and can choose the wrong order."], "caution": "Some of these results are doubtful; see the notes after them.", "structure": {"cell": {"a": 9.371, "c": 6.367}, "sites": [["Sc", "2a", 0, 0, 0], ["Sc", "2b", "1/3", "2/3", 0.1089], ["Sc", "6c", 0.174, 0.826, 0.7756], ["Sc", "6c", 0.4687, 0.5313, 0.4821], ["Fe", "2b", "1/3", "2/3", 0.7149], ["Ga", "6c", 0.1639, 0.8361, 0.239]], "relaxed_in": "r²SCAN", "starting_structure": "a guess, made by putting other elements into another crystal's structure, and relaxing or resizing it with learned potentials"}, "values": {"sites": {"Sc1": {"Vzz_1e21_V_per_m2": -2.74, "asymmetry": 0.0, "isotope": "45Sc", "quadrupole_coupling_size_MHz": 14.5, "highest_NQR_line_MHz": 3.12}, "Sc2": {"Vzz_1e21_V_per_m2": -0.67, "asymmetry": 0.0, "isotope": "45Sc", "quadrupole_coupling_size_MHz": 3.57, "highest_NQR_line_MHz": 0.765}, "Sc3": {"Vzz_1e21_V_per_m2": -2.45, "asymmetry": 0.8, "isotope": "45Sc", "quadrupole_coupling_size_MHz": 13.1, "highest_NQR_line_MHz": 2.61}, "Sc4": {"Vzz_1e21_V_per_m2": -3.17, "asymmetry": 0.24, "isotope": "45Sc", "quadrupole_coupling_size_MHz": 16.9, "highest_NQR_line_MHz": 3.6}, "Fe": {"Vzz_1e21_V_per_m2": 3.66, "asymmetry": 0.0}, "Ga": {"Vzz_1e21_V_per_m2": 3.67, "asymmetry": 0.26, "Vzz_axis": "towards a neighbouring Sc", "isotope": "69Ga", "quadrupole_coupling_size_MHz": 15.2, "highest_NQR_line_MHz": 7.67}}}, "ground_state": {"method": "r²SCAN", "program": "dft", "energy_above_hull_meV_per_atom": 6, "magnetic_order": "ferrimagnetic", "kind_of_order_is_decided_in_this_method": false}, "notes_on_the_results": {"notes": ["By Löwdin's projections, Ga's p orbital along the axis of Vzz holds 0.96 electrons, and the two across it 1.03 each on average. These counts move charge from anions to cations, so they compare only between sites with like neighbours, and to about 0.03 electron. In our tests an imbalance of under 0.2 electron followed the gradient poorly.", "At Sc1, Sc2, Sc3, Sc4 and Fe, a coarser mesh of k-points may change the gradient by up to a quarter, or by 0.04 × 10²¹ V/m² where it is small.", "The remaining notes are on the crystal's structure and ground state.", "The magnetic order is undecided, since the lowest states are too close to rank with confidence."]}, "run_times": {"this_property": ["r²SCAN single point with electric field gradients, 2 runs (24 atoms, spin-polarised): 4.2 min (216 k-points) and 7.4 min (490 k-points) on 16 vCPUs (Intel Xeon).", "r²SCAN single point (24 atoms, 216 k-points, spin-polarised): 5.9 min on 16 vCPUs (Intel Xeon).", "Together these used 4.7 vCPU-hours."]}}